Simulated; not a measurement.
{"formula": "Mg8AuSn2", "space_group": "Immm", "property": "electric field gradients and quadrupole couplings", "method": {"name": "r²SCAN", "program": "dft", "known_error": "These runs use's own PAW data, which differ from the ground state's."}, "notes": ["The gradients are for atoms at rest. Vzz is the tensor's principal value of largest size. A coupling is the size of eQVzz/h, for the isotope's tabulated quadrupole moment Q (Stone, IAEA, INDC(NDS)-0833, 2021). A site's number counts its element's sites in the structure's order.", "Spin–orbit coupling is left out, which can move the gradients at and beside Au and Sn. In our tests it moved some heavy elements' by next to nothing, and Bi's in Bi₂Se₃ by over half."], "caution": "Some of these results are doubtful; see the notes after them.", "values": {"sites": {"Mg1": {"Vzz_1e21_V_per_m2": -1.08, "asymmetry": 0.16, "isotope": "25Mg", "quadrupole_coupling_size_MHz": 5.21, "highest_NQR_line_MHz": 1.56}, "Mg2": {"Vzz_1e21_V_per_m2": 0.32, "asymmetry": 0.95, "isotope": "25Mg", "quadrupole_coupling_size_MHz": 1.54, "highest_NQR_line_MHz": 0.412}, "Mg3": {"Vzz_1e21_V_per_m2": -1.78, "asymmetry": 0.67, "isotope": "25Mg", "quadrupole_coupling_size_MHz": 8.57, "highest_NQR_line_MHz": 2.39}, "Au": {"Vzz_1e21_V_per_m2": -9.02, "asymmetry": 0.52, "Vzz_axis": "along b", "isotope": "197Au", "quadrupole_coupling_size_MHz": 119, "highest_NQR_line_MHz": 62.3}, "Sn": {"Vzz_1e21_V_per_m2": -1.82, "asymmetry": 0.78}}}, "structure": {"cell": {"a": 4.926, "b": 6.686, "c": 14.626}, "sites": [["Mg", "4g", 0, 0.234, 0], ["Mg", "4i", 0, 0, 0.1817], ["Mg", "8l", 0, 0.2433, 0.3624], ["Au", "2b", 0, 0.5, 0.5], ["Sn", "4j", 0.5, 0, 0.3206]], "relaxed_in": "r²SCAN", "starting_structure": "a calculated one from the Alexandria database"}, "ground_state": {"method": "r²SCAN", "program": "dft", "energy_above_hull_meV_per_atom": 86, "magnetic_order": "none"}, "notes_on_the_results": {"notes": ["At Au, a coarser mesh of k-points changes the gradient by 7%.", "By Löwdin's projections in the DFT code, Au's d orbitals hold 9.80 electrons, and dxy + dx²−y² − (dxz + dyz)/2 − dz² is 0.00, with z along the axis of Vzz. These counts move charge from anions to cations, so they compare only between sites with like neighbours, and to about 0.03 electron. A positive imbalance makes Vzz more positive, but uneven p orbitals, which aren't counted, often outweigh it.", "The gradient at Au is less sure than the known error says. Those of linear gold(I) were 11 to 38% too small, and those of square-planar gold(III) up to 1.9 mm/s off, most of all where the measured one is near zero.", "At Mg1, Mg2, Mg3 and Sn, a coarser mesh of k-points may change the gradient by up to a quarter, or by 0.04 × 10²¹ V/m² where it is small.", "Where the asymmetry is near 1, Vzz's sign and axis say little.", "The remaining notes are on the crystal's structure and ground state.", "The crystal's relaxation began in space group C2/m with 11 atoms in the primitive cell, and ended within 0.03 Å of the higher symmetry of space group Immm."]}, "run_times": {"this_property": ["r²SCAN single point with electric field gradients (11 atoms, 960 k-points): 2.7 min on 4 vCPUs (Intel Xeon).", "r²SCAN single point with electric field gradients on a coarser k-mesh as a check (11 atoms, 384 k-points): 68 s on 4 vCPUs (Intel Xeon).", "r²SCAN single point (11 atoms, 384 k-points): 14 s on 16 vCPUs (AMD EPYC).", "Together these used 19 vCPU-minutes."]}}